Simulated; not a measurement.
{"formula": "NaOsO3", "space_group": "Pnma", "property": "electric field gradients and quadrupole couplings", "method": {"name": "r²SCAN", "program": "dft", "known_error": "These runs use the DFT code's usual PAW data, as the ground state did."}, "notes": ["The gradients are for atoms at rest. Vzz is the tensor's principal value of largest size. A coupling is the size of eQVzz/h, for the isotope's tabulated quadrupole moment Q (Stone, IAEA, INDC(NDS)-0833, 2021). A site's number counts its element's sites in the structure's order.", "Spin–orbit coupling is left out, which can move the gradients at and beside Os. In our tests it moved some heavy elements' by next to nothing, and Bi's in Bi₂Se₃ by over half.", "We haven't compared a gradient at Os with measurement, so the known error doesn't cover it.", "The gradients are those of the magnetic state, whose order, uneven filling of the orbitals or slight distortion can give a site a gradient or an asymmetry that the structure's symmetry forbids. Where it makes a site's atoms differ, the largest is given. An NQR line leaves out the hyperfine field of that order, which would split it.", "The gradient at Os depends on how its open d shell is filled, which spin–orbit coupling, left out here, can change. In our tests on four salts of Fe with nearly degenerate d orbitals, the splittings were mostly 1.6 to 3 times too large.", "The remaining notes are on the crystal's structure and ground state.", "A real form can lie above another if it is made at high pressure or temperature. DFT can also misrank two forms, as r²SCAN puts rutile above anatase, and hcp Co above bcc.", "With spin–orbit coupling a gap in r²SCAN is usually too narrow, so it needn't be nearer the real one than the gap without.", "The magnetic orders were compared without spin–orbit coupling, which is strong on Os, and can change which is lowest.", "r²SCAN can choose the wrong magnetic order, or give one to a crystal that really has none."], "caution": "Some of these results are doubtful; see the notes after them.", "values": {"sites": {"Na": {"Vzz_1e21_V_per_m2": -0.69, "asymmetry": 0.53, "isotope": "23Na", "quadrupole_coupling_size_MHz": 1.73, "highest_NQR_line_MHz": 0.904}, "Os": {"Vzz_1e21_V_per_m2": -1.21, "asymmetry": 0.8, "Vzz_axis": "at 35° to its shortest bond (to O)", "isotope": "189Os", "quadrupole_coupling_size_MHz": 25.1, "highest_NQR_line_MHz": 13.8}, "O1": {"Vzz_1e21_V_per_m2": 10.0, "asymmetry": 0.12, "isotope": "17O", "quadrupole_coupling_size_MHz": 6.21, "highest_NQR_line_MHz": 1.86}, "O2": {"Vzz_1e21_V_per_m2": 9.98, "asymmetry": 0.16, "isotope": "17O", "quadrupole_coupling_size_MHz": 6.18, "highest_NQR_line_MHz": 1.84}}}, "structure": {"cell": {"a": 5.376, "b": 7.562, "c": 5.314}, "sites": [["Na", "4c", 0.0387, 0.25, 0.491], ["Os", "4a", 0, 0, 0], ["O", "4c", 0.4869, 0.25, 0.5813], ["O", "8d", 0.2087, 0.5413, 0.7071]], "relaxed_in": "r²SCAN", "starting_structure": "a calculated one from the Materials Project"}, "ground_state": {"method": "r²SCAN", "program": "dft", "energy_above_hull_meV_per_atom": 7, "magnetic_order": "antiferromagnetic"}, "notes_on_the_results": {"notes": ["By Löwdin's projections in the DFT code, Os's d orbitals hold 5.77 electrons, and dxy + dx²−y² − (dxz + dyz)/2 − dz² is 0.00, with z along the axis of Vzz. These counts move charge from anions to cations, so they compare only between sites with like neighbours, and to about 0.03 electron. A positive imbalance makes Vzz more positive, but uneven p orbitals, which aren't counted, often outweigh it.", "Where the asymmetry is near 1, Vzz's sign and axis say little.", "The remaining notes are on the crystal's structure and ground state.", "The crystal lies 7 meV per atom above another structure of this formula, one from our own calculations in space group P2_1/m.", "Without a U, the gap in r²SCAN of a compound with moments on an open d shell can be several times too narrow."]}, "run_times": {"this_property": ["r²SCAN single point with electric field gradients (20 atoms, 200 k-points, spin-polarised): 3.0 min on 4 vCPUs (Intel Xeon).", "r²SCAN single point (20 atoms, 200 k-points, spin-polarised): 30 s on 16 vCPUs (AMD EPYC).", "Together these used 20 vCPU-minutes."]}}